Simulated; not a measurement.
{"material": "amorphous SiO₂/largely crystalline HfO₂ with an oxide layer of 75% Mo and 25% Ge", "family": "dipole layers between amorphous silica and largely crystalline hafnia", "design": {"dopant": "Ge", "codopant": "Mo", "share": 75}, "added_cations_1e14_per_cm2": {"Ge": 1.81, "Mo": 5.44}, "method": "Learned potentials made this structure. NEP89 quenched the two films, and PET-MAD relaxed them, and then, with every mass set to 25 u, melted the middle of the stack at 5000 K, held it at 3200 K for 4.5 ps, cooled it to 1400 K in 9 ps and then to 100 K, and relaxed it. r²SCAN at 500 eV (PAW, Γ point, dipole correction) then relaxed it for up to 12 steps, towards 0.12 eV/Å. Atoms tagged 0 stayed where the potentials put them, and those tagged 2 moved as one body. The undoped stacks' and crystalline oxides' values were calculated beforehand in the DFT code, with the same PAW files. A threshold shift is the vacuum step of a blank, which is the same stack with a layer of HfO₂, less this stack's.", "check_against_measurements": "This method missed its check: for six elements, differences between mean shifts were 0.32 V off, where 0.25 was allowed and predicting no change gives 0.44. That supports a large change's direction, and not its size. The other quantities are unchecked. No measured shift was compared for Ge. No measured shift was compared for Mo.", "limits": "There is no silicon channel, gate metal or fixed charge, and the layer was put at the interface by hand. The potentials have no explicit long-range electrostatics. PET-MAD's energies favour large dipoles more than r²SCAN's do, so it probably exaggerates differences between layers. The slab's free faces can set its gap. The melt's height is fixed by an assumed volume for each oxide, which the added thickness mostly repeats.", "note": "This is one small glass. Its step scatters from glass to glass by 0.6 to 1.2 V, depending on the layer, so only the mean of many is a prediction. A state's shares are as the DFT code divides it among the atoms, and another division would give other shares.", "zero_of_the_shifts": "The blank only adds HfO₂ to HfO₂, which should shift nothing, yet its vacuum step lies 0.26 ± 0.05 V from that of the stack with no layer, for an unknown cause. So the zero of these shifts is unsure by about that much, and those from the blank were mostly more negative than the measured ones. This layer's mean shift is negative from the blank and positive from the stack with no layer, so the calculation doesn't show which way it moves a threshold.", "threshold_shift_of_all_cells_V": {"mean": -0.179, "standard_error": 0.084, "cells": 123, "mean_from_the_stack_with_no_layer": 0.086}, "r2SCAN": {"vacuum_step_hafnia_less_silica_eV": -0.574, "slab_gap_eV": 1.949, "highest_filled_state_shares": {"O": 0.95, "Si": 0.0, "Hf": 0.05, "Mo": 0.0, "Ge": 0.0}, "lowest_empty_state_shares": {"O": 0.37, "Si": 0.03, "Hf": 0.02, "Mo": 0.58, "Ge": 0.0}, "threshold_shift_V": -1.071, "largest_force_left_eV_per_angstrom": 0.106, "dopants": {"Ge": {"effective_coordination_number": 4.38, "oxygen_bond_angstrom": 1.803, "share_of_its_oxygens_on_Si": 0.0, "share_of_its_oxygens_on_Hf": 0.89}, "Mo": {"effective_coordination_number": 4.12, "oxygen_bond_angstrom": 1.798, "share_of_its_oxygens_on_Si": 0.23, "share_of_its_oxygens_on_Hf": 0.54}}, "Si_O_Si_bridges": 44, "oxygens_on_one_Si": 8, "O_O_bonds": 0}, "structure_from_the_learned_potentials": {"cell_angstrom": [10.5, 10.5, 30.0], "elements": "O Si Si O O Si Si O O Si O O Si O O O O O Si O O O O O O O O O Si O O Si O O O Si Si O O O Si O O O Si O O Si O O Si Si Si O Si O O O O Si O O Si Si Si O Si Si O O O O O O Hf O Hf Hf O O O O Hf Hf O Hf O O O O O O Hf Hf O O Hf Hf O O Hf O O Hf Hf O O O O Hf Hf O O Hf O O Hf O O O O O Hf O O Hf O Hf O Hf O O O O Hf O O O Hf O O O O Hf O O O O O O O O Mo Mo O Mo Mo O O O O O O Ge O O O O Mo Mo O Ge O O", "tags": "011101000001011010001111010101010000000011110111101000111001010111011001112211222121221112221211221122122221111211211122121212111222221211221121111111111111111111111111111111", "positions_angstrom": [[0.079, 10.281, 7.489], [8.792, 9.863, 12.581], [7.148, 5.971, 10.154], [1.48, 3.787, 9.684], [1.404, 2.57, 7.286], [6.888, 3.056, 8.978], [5.028, 10.358, 6.854], [2.867, 2.865, 5.176], [10.083, 4.404, 7.509], [9.795, 4.608, 5.898], [2.537, 8.238, 8.258], [3.648, 0.704, 10.361], [1.362, 2.436, 5.664], [8.521, 8.555, 11.592], [4.068, 0.942, 12.947], [9.0, 10.304, 5.33], [8.558, 6.697, 9.752], [5.268, 10.115, 8.433], [1.043, 3.939, 8.085], [8.203, 4.44, 5.547], [8.43, 9.29, 9.017], [6.035, 7.161, 10.099], [9.945, 0.905, 9.766], [5.855, 1.899, 9.565], [4.459, 1.349, 6.55], [10.429, 9.932, 12.709], [0.972, 0.906, 5.274], [0.854, 4.099, 13.728], [0.024, 10.211, 5.852], [2.67, 5.398, 11.765], [4.045, 9.175, 6.321], [3.181, 1.584, 11.647], [6.815, 3.069, 7.33], [0.403, 8.743, 5.331], [2.076, 5.134, 7.691], [9.358, 0.05, 8.542], [3.682, 5.298, 7.913], [0.218, 3.483, 5.137], [10.279, 6.094, 5.448], [7.656, 1.917, 5.211], [5.27, 8.211, 11.076], [0.123, 8.583, 9.907], [5.929, 7.644, 18.726], [3.577, 3.101, 11.251], [0.621, 7.326, 6.071], [3.866, 5.107, 9.512], [9.685, 2.054, 14.507], [5.154, 0.436, 9.814], [5.686, 9.758, 10.846], [2.228, 7.192, 5.86], [0.849, 8.789, 13.421], [4.264, 2.882, 6.022], [7.805, 0.562, 6.076], [8.265, 0.832, 7.621], [9.088, 1.781, 10.848], [1.67, 1.513, 12.108], [6.694, 4.663, 9.333], [6.435, 10.212, 6.071], [4.238, 3.925, 7.279], [2.394, 6.938, 11.353], [4.31, 6.599, 7.159], [1.594, 6.644, 9.968], [3.308, 7.849, 6.869], [2.824, 4.333, 10.525], [1.129, 7.768, 8.917], [8.21, 2.723, 9.854], [7.058, 3.302, 5.759], [9.026, 8.234, 10.086], [3.695, 7.882, 11.065], [5.545, 3.432, 5.142], [0.199, 7.421, 7.655], [9.934, 2.702, 11.843], [9.875, 3.656, 21.195], [2.034, 5.08, 20.015], [4.183, 3.703, 23.337], [0.301, 3.706, 24.811], [0.039, 5.419, 17.215], [10.02, 0.292, 18.109], [5.599, 5.458, 22.854], [3.069, 5.452, 23.049], [2.743, 0.201, 24.86], [3.065, 7.814, 18.628], [6.847, 1.952, 24.437], [0.379, 5.722, 20.681], [8.32, 5.453, 23.049], [6.848, 8.951, 24.438], [2.589, 9.494, 16.906], [8.784, 0.89, 16.662], [3.374, 9.822, 20.494], [7.992, 7.201, 24.861], [5.552, 3.706, 24.809], [5.596, 1.956, 22.852], [7.894, 7.522, 18.545], [1.598, 8.95, 24.439], [5.764, 7.821, 12.617], [1.582, 4.151, 17.317], [1.598, 5.452, 24.44], [4.184, 7.203, 23.338], [0.474, 7.134, 18.735], [9.504, 7.202, 21.172], [1.598, 1.952, 24.437], [0.302, 0.205, 24.811], [4.657, 4.86, 18.841], [9.435, 3.703, 23.337], [9.434, 7.204, 23.338], [0.301, 7.207, 24.814], [0.347, 1.956, 22.854], [1.613, 7.563, 20.997], [1.082, 9.712, 19.117], [0.016, 8.884, 20.686], [8.316, 3.716, 19.558], [3.07, 8.952, 23.049], [4.385, 6.855, 16.437], [5.74, 5.276, 20.685], [7.993, 0.201, 24.86], [9.581, 1.922, 19.37], [8.819, 8.371, 15.518], [4.3, 3.824, 21.2], [2.742, 7.199, 24.862], [3.069, 1.954, 23.048], [1.782, 2.031, 20.315], [8.319, 8.953, 23.049], [2.402, 2.567, 16.506], [2.744, 3.702, 24.863], [7.791, 6.797, 14.481], [9.433, 0.203, 23.336], [10.383, 9.108, 16.842], [5.228, 8.65, 17.187], [7.463, 5.74, 19.569], [4.183, 0.203, 23.336], [5.551, 0.207, 24.81], [0.349, 5.457, 22.855], [8.32, 1.954, 23.047], [5.551, 7.206, 24.813], [2.95, 0.25, 18.69], [0.348, 8.956, 22.853], [1.887, 1.807, 14.665], [8.957, 6.799, 16.965], [6.848, 5.452, 24.439], [5.598, 8.956, 22.854], [4.392, 7.012, 21.142], [6.892, 3.665, 20.848], [7.994, 3.702, 24.862], [3.084, 3.523, 19.72], [2.097, 9.601, 14.119], [3.502, 2.18, 18.271], [4.758, 10.249, 18.125], [6.535, 5.168, 16.68], [7.06, 2.695, 15.078], [1.444, 6.834, 16.359], [9.888, 4.922, 19.027], [8.977, 9.145, 19.231], [0.525, 2.48, 13.43], [8.352, 2.623, 16.144], [8.166, 9.585, 14.028], [4.883, 5.23, 17.003], [3.576, 0.14, 14.533], [4.722, 9.406, 14.967], [1.226, 1.197, 17.482], [3.973, 1.224, 15.839], [10.028, 0.29, 21.255], [8.281, 0.696, 11.783], [10.433, 7.968, 14.426], [0.131, 1.966, 20.907], [4.04, 3.956, 16.125], [7.278, 5.532, 11.759], [7.635, 3.018, 17.791], [9.451, 4.102, 16.151], [6.619, 6.348, 13.274], [1.469, 8.164, 17.49], [1.5, 7.731, 12.4], [3.22, 8.064, 20.384], [7.219, 8.717, 16.819], [5.489, 5.335, 13.977]]}, "structure_after_r2SCAN": {"cell_angstrom": [10.5, 10.5, 30.0], "elements": "O Si Si O O Si Si O O Si O O Si O O O O O Si O O O O O O O O O Si O O Si O O O Si Si O O O Si O O O Si O O Si O O Si Si Si O Si O O O O Si O O Si Si Si O Si Si O O O O O O Hf O Hf Hf O O O O Hf Hf O Hf O O O O O O Hf Hf O O Hf Hf O O Hf O O Hf Hf O O O O Hf Hf O O Hf O O Hf O O O O O Hf O O Hf O Hf O Hf O O O O Hf O O O Hf O O O O Hf O O O O O O O O Mo Mo O Mo Mo O O O O O O Ge O O O O Mo Mo O Ge O O", "tags": "011101000001011010001111010101010000000011110111101000111001010111011001112211222121221112221211221122122221111211211122121212111222221211221121111111111111111111111111111111", "positions_angstrom": [[0.079, 10.281, 7.489], [8.74, 9.898, 12.53], [7.113, 5.993, 10.145], [1.477, 3.802, 9.685], [1.404, 2.57, 7.286], [6.859, 3.077, 8.973], [5.028, 10.358, 6.854], [2.867, 2.865, 5.176], [10.083, 4.404, 7.509], [9.795, 4.608, 5.898], [2.537, 8.238, 8.258], [3.619, 0.729, 10.343], [1.362, 2.436, 5.664], [8.482, 8.576, 11.558], [3.996, 0.983, 12.953], [9.0, 10.304, 5.33], [8.531, 6.7, 9.739], [5.268, 10.115, 8.433], [1.043, 3.939, 8.085], [8.203, 4.44, 5.547], [8.426, 9.286, 8.99], [6.008, 7.192, 10.075], [9.932, 0.923, 9.756], [5.825, 1.921, 9.548], [4.459, 1.349, 6.55], [10.375, 9.974, 12.648], [0.972, 0.906, 5.274], [0.874, 4.167, 13.668], [0.024, 10.211, 5.852], [2.664, 5.424, 11.759], [4.045, 9.175, 6.321], [3.155, 1.604, 11.639], [6.815, 3.069, 7.33], [0.403, 8.743, 5.331], [2.076, 5.134, 7.691], [9.358, 0.05, 8.542], [3.682, 5.298, 7.913], [0.218, 3.483, 5.137], [10.279, 6.094, 5.448], [7.656, 1.917, 5.211], [5.247, 8.239, 11.064], [0.107, 8.593, 9.894], [5.867, 7.889, 18.753], [3.577, 3.122, 11.254], [0.621, 7.326, 6.071], [3.864, 5.118, 9.511], [9.657, 2.164, 14.441], [5.128, 0.457, 9.803], [5.655, 9.788, 10.844], [2.228, 7.192, 5.86], [0.803, 8.845, 13.381], [4.264, 2.882, 6.022], [7.805, 0.562, 6.076], [8.265, 0.832, 7.621], [9.062, 1.809, 10.82], [1.627, 1.571, 12.049], [6.661, 4.689, 9.312], [6.435, 10.212, 6.071], [4.238, 3.925, 7.279], [2.37, 6.962, 11.355], [4.31, 6.599, 7.159], [1.577, 6.654, 9.968], [3.308, 7.849, 6.869], [2.82, 4.35, 10.527], [1.124, 7.777, 8.916], [8.187, 2.752, 9.83], [7.058, 3.302, 5.759], [9.01, 8.232, 10.067], [3.673, 7.902, 11.055], [5.545, 3.432, 5.142], [0.199, 7.421, 7.655], [9.898, 2.75, 11.802], [9.742, 3.863, 21.102], [1.969, 5.374, 20.011], [4.059, 3.91, 23.238], [0.177, 3.913, 24.713], [0.094, 5.612, 17.205], [9.949, 0.528, 18.015], [5.474, 5.665, 22.755], [2.944, 5.66, 22.95], [2.618, 0.409, 24.761], [3.053, 8.177, 18.538], [6.722, 2.16, 24.339], [0.292, 5.941, 20.638], [8.196, 5.661, 22.951], [6.723, 9.159, 24.339], [2.54, 9.751, 16.78], [8.681, 1.111, 16.585], [3.297, 10.078, 20.455], [7.868, 7.409, 24.762], [5.427, 3.913, 24.71], [5.471, 2.163, 22.753], [7.817, 7.708, 18.485], [1.473, 9.158, 24.34], [5.755, 7.861, 12.596], [1.694, 4.361, 17.459], [1.473, 5.659, 24.341], [4.06, 7.411, 23.24], [0.495, 7.357, 18.632], [9.408, 7.43, 21.049], [1.473, 2.16, 24.339], [0.177, 0.413, 24.712], [4.566, 5.069, 18.711], [9.31, 3.91, 23.239], [9.309, 7.412, 23.239], [0.176, 7.415, 24.715], [0.222, 2.164, 22.755], [1.524, 7.825, 20.908], [1.007, 9.935, 19.002], [-0.073, 9.112, 20.588], [8.213, 3.956, 19.468], [2.945, 9.159, 22.951], [4.258, 7.034, 16.4], [5.608, 5.457, 20.604], [7.868, 0.409, 24.761], [9.492, 2.144, 19.251], [8.747, 8.45, 15.469], [4.153, 4.051, 21.06], [2.618, 7.407, 24.763], [2.944, 2.162, 22.95], [1.656, 2.313, 20.219], [8.195, 9.161, 22.95], [2.372, 2.759, 16.442], [2.619, 3.91, 24.764], [7.768, 6.837, 14.449], [9.309, 0.411, 23.237], [10.335, 9.322, 16.714], [5.116, 8.816, 17.2], [7.365, 5.921, 19.474], [4.058, 0.411, 23.238], [5.426, 0.415, 24.711], [0.224, 5.665, 22.756], [8.195, 2.162, 22.949], [5.426, 7.414, 24.714], [2.921, 0.433, 18.621], [0.223, 9.164, 22.755], [1.837, 1.863, 14.627], [8.972, 6.947, 16.943], [6.724, 5.659, 24.34], [5.474, 9.164, 22.756], [4.279, 7.225, 21.053], [6.78, 3.862, 20.741], [7.869, 3.909, 24.763], [2.924, 3.786, 19.552], [2.04, 9.658, 14.067], [3.433, 2.357, 18.187], [4.733, 10.467, 18.072], [6.464, 5.436, 16.617], [7.158, 3.06, 14.928], [1.431, 7.051, 16.277], [9.833, 5.156, 18.973], [8.927, 9.344, 19.088], [0.505, 2.552, 13.376], [8.368, 2.862, 16.075], [8.086, 9.641, 13.965], [4.799, 5.41, 16.888], [3.472, 0.253, 14.574], [4.654, 9.556, 15.008], [1.135, 1.435, 17.378], [3.921, 1.411, 15.807], [9.914, 0.512, 21.136], [8.233, 0.729, 11.73], [10.357, 8.033, 14.372], [0.016, 2.191, 20.816], [3.974, 4.129, 15.983], [7.223, 5.552, 11.743], [7.583, 3.304, 17.66], [9.637, 4.211, 16.13], [6.58, 6.38, 13.26], [1.392, 8.417, 17.375], [1.462, 7.766, 12.379], [3.136, 8.315, 20.318], [7.125, 8.776, 16.742], [5.41, 5.426, 13.984]]}, "run_times": ["melt and quench of 2 cells with the learned potential PET-MAD, 64 runs (174 atoms): 3,781 to 7,024 s each on 4 vCPUs (AMD EPYC, Intel Xeon).", "r²SCAN relaxation, 128 runs (174 atoms): 132 to 1,080 s each on 16 vCPUs (AMD EPYC, Intel Xeon).", "HSE06 single point, 3 runs (174 atoms): 662 to 1,084 s each on 16 vCPUs (AMD EPYC, Intel Xeon)."]}